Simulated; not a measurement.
{"formula": "Cs4PbGe3Cl12", "space_group": "Im-3m", "property": "effective masses", "method": {"name": "r²SCAN+rVV10 without spin–orbit coupling or phonons, as the bare bands' conductivity masses, averaged over each edge's carriers at 300 K", "program": "The DFT code and BoltzTraP2 26.3.1", "known_error": "Without spin–orbit coupling, masses in compounds of Tl, Pb, Bi, Po or At can be far off, and in our tests on two lead chalcogenides were about four times the measured ones or more."}, "notes": ["The distance to the next band is the least at one k-point, among the states within 0.1 eV of the edge.", "Spin–orbit coupling on its heavy atoms can change the masses markedly.", "The calculated cell is nearly 4 copies of a smaller one. That folds the bands, so the next band can be the same one, brought from another wavevector.", "The remaining notes are on the crystal's structure and ground state.", "Without spin–orbit coupling, the gap in r²SCAN+rVV10 of a compound of Pb, Bi or Po can be far wider than the real one, as it is in PbTe and Bi₂Te₃.", "With spin–orbit coupling a gap in r²SCAN+rVV10 is usually too narrow, so it needn't be nearer the real one than the gap without."], "values": {"electron_mass_mₑ": 0.32, "electron_density_of_states_mass_mₑ": 0.97, "effective_density_of_conduction_states_at_300_K_per_cm3": 2.4e+19, "distance_to_the_next_conduction_band_eV": 0.0, "hole_mass_mₑ": 0.12, "hole_density_of_states_mass_mₑ": 0.12, "effective_density_of_valence_states_at_300_K_per_cm3": 1e+18, "distance_to_the_next_valence_band_eV": 1.91}, "structure": {"cell": {"a": 10.671}, "sites": [["Cs", "8c", 0.25, 0.25, 0.25], ["Pb", "2a", 0, 0, 0], ["Ge", "6b", 0, 0.5, 0.5], ["Cl", "12d", 0.25, 0, 0.5], ["Cl", "12e", 0.2603, 0, 0]], "relaxed_in": "r²SCAN+rVV10", "starting_structure": "a calculated one from the Alexandria database"}, "ground_state": {"method": "r²SCAN+rVV10", "program": "dft", "energy_above_hull_meV_per_atom": 28, "magnetic_order": "none"}, "notes_on_the_results": {"notes": ["Three bands meet at the conduction bottom, to within 5 meV."]}, "run_times": {"this_property": ["r²SCAN+rVV10 single point with band energies, 6 runs (20 atoms, 3×3×3 k-mesh): from 8 s (bands at 10 k-points) to 84 s (bands at 320 k-points) on 16 vCPUs, summing to 3.5 min.", "r²SCAN+rVV10 single point with band energies (20 atoms, 3×3×3 k-mesh, bands at 1 k-point): 15 s on 4 vCPUs (Intel Xeon).", "BoltzTraP2, band interpolation and Boltzmann transport (20 atoms, 4 bands, 431 irreducible k-points): 6 s on 4 vCPUs (Intel Xeon).", "Together these used 57 vCPU-minutes."]}}